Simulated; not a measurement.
{"formula": "Ba4Ti3O10", "space_group": "Fmm2", "property": "Bader charges", "method": {"name": "r²SCAN, with Bader's analysis of the density", "program": "our DFT code", "known_error": "In our tests on over 100 crystals, our DFT code's and VASP's mean charges of an element differed by 0.01 e in the median, and by about 0.3 e at most, in perchlorates, where our DFT code's match a calculation with all the electrons."}, "notes": ["Sites are numbered by element in the order of the structure's list, and are given only where an element's atoms differ by 0.05 e or more.", "A Bader charge is not an oxidation state: in a salt it's usually smaller, and in an alloy it also counts how the atoms share the space.", "Our own script averages the atoms' charges, and gives any maximum of the density on a bond between two like atoms of a non-metal or metalloid to those atoms.", "The remaining notes are on the crystal's structure and ground state.", "The gap in r²SCAN is typically 20 to 30% too narrow, by our tests."], "structure": {"cell": {"a": 5.702, "b": 29.161, "c": 5.723}, "sites": [["Ba", "8c", 0, 0.0677, 0], ["Ba", "8c", 0, 0.2015, 0.0015], ["Ti", "4a", 0, 0, 0.4856], ["Ti", "8c", 0, 0.1374, 0.4878], ["O", "8c", 0, 0.068, 0.5159], ["O", "8c", 0, 0.2036, 0.5151], ["O", "8d", 0.244, 0, 0.2691], ["O", "16e", 0.2446, 0.1369, 0.2669]], "relaxed_in": "r²SCAN", "starting_structure": "a calculated one from the Materials Project"}, "values": {"mean_charges_e": {"Ba": 1.56, "Ti": 2.29, "O": -1.31}, "charges_of_unlike_sites_e": {"O1": -1.32, "O2": -1.36, "O3": -1.29, "O4": -1.3}, "mean_basin_volumes_Å3": {"Ba": 21.8, "Ti": 7.0, "O": 12.9}}, "ground_state": {"method": "r²SCAN", "program": "our DFT code", "energy_above_hull_meV_per_atom": 3, "magnetic_order": "none"}, "run_times": {"this_property": ["Our DFT code, r²SCAN single point with Bader charges (17 atoms, 160 k-points): 48 s on 4 vCPUs (AMD EPYC)."]}}